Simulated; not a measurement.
{"formula": "Ca2CrVO7", "space_group": "Cm", "property": "magnetic ordering temperature, exchange couplings and magnons", "method": {"name": "r²SCAN+U (U = 1 eV on Cr and 1 eV on V) fit to collinear orders' energies, with a classical Monte Carlo", "program": "The DFT code and UppASD 6.0.2", "known_error": "On oxides and fluorides with a U it was mostly too low, and came within a quarter of the measured ordering temperature for 7 of 9 in our first test but only 1 of 11 in a second, where it gave 0.1 to 2 times the measured one, and it was far too high for a ferromagnetic iodide."}, "notes": ["These values belong to the calculated collinear order, which may well not be the real one, and another order would have others.", "The couplings are from the energies of collinear orders, with the relaxed crystal held. 10 runs were made, in cells of up to 22 atoms. The k-meshes have 60 to 75 points.", "The model leaves out anisotropy, which can hold a collinear order against a small gain.", "The Curie–Weiss temperature is much rougher than an ordering temperature, and can have the wrong sign where couplings compete.", "A coupling's neighbours are the number of such pairs that an atom of its first site has, on average.", "With the same couplings, quantum spins S would have mean-field and Curie–Weiss temperatures (S + 1)/S times as large as these classical ones.", "With a U the couplings and magnons may still be too strong. Classical spins order too low, which can hide that in the temperature.", "The remaining notes are on the crystal's structure and ground state.", "r²SCAN+U can choose the wrong magnetic order, or give one to a crystal that really has none."], "caution": "Some of these results are doubtful; see the notes after them.", "values": {"curie_temperature_K": null, "mean_field_temperature_K": null, "curie_weiss_temperature_K": -0.45, "model_keeps_the_order": false, "magnon_bandwidth_meV": null, "mean_spins_with_what_they_induce_μB": {"Cr": 1.0}, "chief_couplings": [{"pair": "Cr–Cr", "distance_Å": 4.95, "neighbours": 2, "J_meV": -0.06}, {"pair": "Cr–Cr", "distance_Å": 5.85, "neighbours": 4, "J_meV": 0.02}, {"pair": "Cr–Cr", "distance_Å": 7.18, "neighbours": 4, "J_meV": 0.01}, {"pair": "Cr–Cr", "distance_Å": 7.19, "neighbours": 2, "J_meV": -0.04}, {"pair": "Cr–Cr", "distance_Å": 7.86, "neighbours": 2, "J_meV": -0.01}]}, "structure": {"cell": {"a": 7.193, "b": 9.232, "c": 4.945, "beta": 101.69}, "sites": [["Ca", "4b", 0, 0.1969, 0], ["Cr", "2a", 0.2704, 0, 0.5883], ["V", "2a", 0.7222, 0, 0.4153], ["O", "2a", 0.1197, 0, 0.2867], ["O", "2a", 0.497, 0, 0.5041], ["O", "2a", 0.8852, 0, 0.7145], ["O", "4b", 0.2417, 0.3496, 0.2258], ["O", "4b", 0.2611, 0.1479, 0.7846]], "relaxed_in": "r²SCAN+U (U = 1 eV on Cr and 1 eV on V)", "starting_structure": "a calculated one from the Open Quantum Materials Database"}, "ground_state": {"method": "r²SCAN+U", "program": "dft", "energy_above_hull_meV_per_atom": 53, "magnetic_order": "ferromagnetic", "kind_of_order_is_decided_in_this_method": false}, "notes_on_the_results": {"notes": ["They are fitted to E = −Σ J e·e over pairs of unit vectors, so a positive J favours parallel spins. There are 5 couplings, out to 7.9 Å, which take in those of longer bonds. They have as many terms as there are energies, so nothing tests the fit. One of the orders lies 0.15 meV per spin below the calculated order.", "All of one atom's couplings add up to: Cr −0.12 meV.", "Cooled in UppASD, the model ends in a spiral with a period of about 9.6 Å, 0.15 meV per spin below this order. In that state the Cr–Cr pairs at 4.95 Å that are parallel in this order have a mean cosine of −0.98, and the Cr–Cr pairs at 7.19 Å that are parallel in this order have a mean cosine of −0.90.", "In a classical Monte Carlo (UppASD) the cooled state orders at 0.34 K, against 0.72 K in mean field. Since that state isn't the collinear order that was calculated, neither of its temperatures is given as a value.", "The remaining notes are on the crystal's structure and ground state.", "The magnetic order is undecided, since the lowest states are too close to rank with confidence.", "The gap depends on the order: in r²SCAN+U and on the same k-points, another state, with opposed spins and no net moment, has a gap that is 0.23 eV wider.", "In our tests on oxides of tetravalent or pentavalent Cr, so narrow a gap in r²SCAN with a U was typically a quarter of HSE06's. So it may be several times too narrow, though the only one that we could set against measurement was too wide."]}, "run_times": {"this_property": ["r²SCAN+U single point, 10 runs (22 atoms, spin-polarised): from 44 s to 94 s (both of those: 60 k-points) on 16 vCPUs, summing to 11 min.", "UppASD, classical Heisenberg Monte Carlo temperature scan with the model's ground state (1 spin and 7 couplings per cell, supercells of some thousands of spins): 1.7 min on 16 vCPUs (AMD EPYC).", "Together these used 3.5 vCPU-hours."]}}